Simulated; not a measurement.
{"formula": "Y3Mg4", "space_group": "P6_3/m", "property": "relaxed structure and formation energy", "method": {"name": "r²SCAN", "program": "dft", "known_error": "On alloys and other crystals with few anions or none in our tests, it missed measured formation enthalpies by 0.05 eV per atom and volumes by 1.5% on average. Its competing phases and elements may have used any of our builds. Put on one zero, their energies agreed within 0.13 meV per atom in nine of ten, but about one magnetic run in fifty ended in another state."}, "notes": ["A learned potential took the relaxation's first steps, and DFT finished it. No distortion of lower symmetry was looked for, except any that an order of spins or orbitals brings, so the crystal may be unstable against one.", "The hull is built from a list of measured and predicted phases of these elements, in the same method. Most of those were relaxed by a learned potential and then loosely by DFT, which in a few left the potential's cell as it was.", "In our tests the cohesive energies of 22 transition metals missed by 0.4 eV per atom on average, and a compound carries its elements' errors in proportion.", "The states at the Fermi level are averaged over about 0.1 eV.", "A label such as Mg1 counts that element's sites, in the structure's order.", "The formation energy is relative to hcp Y (ferromagnetic in r²SCAN, unlike the real metal; the moments lower that metal by about 40 meV per Y atom) and hcp Mg."], "caution": "Some of these results are doubtful; see the notes after them.", "structure": {"cell": {"a": 9.122, "c": 5.313}, "sites": [["Y", "6h", 0.461, 0.0988, 0.25], ["Mg", "2c", "1/3", "2/3", 0.25], ["Mg", "6h", 0.0475, 0.8173, 0.25]], "relaxed_in": "r²SCAN", "before_relaxation": {"source": "a calculated one from the Open Quantum Materials Database", "space_group": "P6_3/m", "cell": {"a": 9.102, "c": 5.298}, "sites": [["Y", "6h", 0.4618, 0.0987, 0.25], ["Mg", "2c", "1/3", "2/3", 0.25], ["Mg", "6h", 0.0465, 0.8155, 0.25]]}}, "values": {"formation_energy_eV_per_atom": -0.025, "energy_above_hull_meV_per_atom": 86, "cohesive_energy_eV_per_atom": 2.77, "band_gap_eV": 0.0, "states_at_fermi_level_per_eV_per_atom": 0.81, "unenhanced_sommerfeld_coefficient_mJ_per_K2_per_mol_of_atoms": 1.9, "density_g_per_cm3": 3.16, "volume_Å3_per_atom": 27.35, "magnetic_order": "ferromagnetic", "kind_of_order_is_decided_in_this_method": false, "net_moment_μB_per_formula_unit": 0.29, "dimensions_of_bonding": 3, "is_polar": false, "nearest_neighbours_Å": {"Y–Mg": 3.27}, "neighbours": {"Y": "8 Mg at 3.27 to 3.67 Å and 4 Y (2 at 3.48 and 2 at 3.50 Å) [anticuboctahedron]", "Mg1": "9 Y (6 at 3.34 and 3 at 3.51 Å) and 3 Mg at 3.50 Å [anticuboctahedron]", "Mg2": "5 Y at 3.27 to 3.67 Å and 7 Mg (4 at 3.28, 2 at 3.33 and 1 at 3.50 Å) [anticuboctahedron]"}, "lowest_mixture_of_other_formulas": [{"formula": "YMg", "space_group": "Pm-3m", "share_of_atoms": 0.571, "formation_energy_eV_per_atom": -0.112, "structure_is_from": "the Materials Project"}, {"formula": "YMg2", "space_group": "P6_3/mmc", "share_of_atoms": 0.429, "formation_energy_eV_per_atom": -0.108, "structure_is_from": "the Materials Project"}], "energy_above_that_mixture_meV_per_atom": 86}, "notes_on_the_results": {"notes": ["Another structure of this formula, one from Alexandria in space group I4/mmm, lies 26 meV per atom below the crystal. That structure has a formation energy of −0.050 eV per atom and 27.3 Å³ per atom, and is listed with 7 atoms in its primitive cell. On its own mesh of k-points, that structure's gap is zero in r²SCAN.", "The magnetic order is undecided, since the lowest states are too close to rank with confidence. DFT often gives a metal weak moments that the real one lacks, so this one's may not be real."]}, "run_times": {"relaxation_and_ground_state": ["The learned potential PET-MAD, first guess at the structure, which DFT may not use (14 atoms): 11 s on 4 vCPUs (Intel Xeon).", "r²SCAN single point, 5 runs (14 atoms): from 9 s (112 k-points, light settings) to 29 s (112 k-points, spin-polarised, light settings) on 4 vCPUs, summing to 96 s.", "r²SCAN single point, 7 runs: from 6 s (14 atoms, 128 k-points, spin-polarised, light settings) to 80 s (28 atoms, 64 k-points, spin-polarised, light settings) on 16 vCPUs, summing to 3.6 min.", "r²SCAN relaxation, 2 runs (14 atoms, 112 k-points, spin-polarised, 4 steps): 24 to 43 s each on 16 vCPUs (Intel Xeon).", "r²SCAN single point with band energies (14 atoms, 360 k-points, bands at 108 k-points, spin-polarised): 58 s on 16 vCPUs (Intel Xeon).", "Together these used 98 vCPU-minutes."]}}